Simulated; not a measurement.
{"formula": "AgCu3Ni4O12", "space_group": "Im-3", "property": "relaxed structure and formation energy", "method": {"name": "r²SCAN+U (U = 3 eV on Cu and 2.4 eV on Ni)", "program": "dft", "known_error": "On oxides, oxysalts and halides of mono- and divalent Cu in our tests, each left out of the fit of its elements' energies, it missed measured formation enthalpies by 0.02 eV per atom on average. Its competing phases and elements may have used any of our builds. Put on one zero, their energies agreed within 0.13 meV per atom in nine of ten, but about one magnetic run in fifty ended in another state."}, "notes": ["A learned potential took the relaxation's first steps, and DFT finished it. No distortion of lower symmetry was looked for, except any that an order of spins or orbitals brings, so the crystal may be unstable against one.", "The hull is built from a list of measured and predicted phases of these elements, in the same method. Most of those were relaxed by a learned potential and then loosely by DFT, which in a few left the potential's cell as it was.", "The energies of the metals with a U, and of O₂, F₂ and Cl₂, each have a shift that is fitted to measured formation enthalpies.", "The states at the Fermi level are averaged over about 0.1 eV.", "The formation energy is relative to fcc Ag, Cu's fitted energy, Ni's fitted energy and O₂'s fitted energy.", "Our list of phases has no other structure of this formula, so none was compared.", "r²SCAN+U can choose the wrong magnetic order, or give one to a crystal that really has none."], "caution": "Some of these results are doubtful; see the notes after them.", "values": {"formation_energy_eV_per_atom": -0.637, "energy_above_hull_meV_per_atom": 134, "band_gap_eV": 0.0, "states_at_fermi_level_per_eV_per_atom": 0.64, "unenhanced_sommerfeld_coefficient_mJ_per_K2_per_mol_of_atoms": 1.5, "density_g_per_cm3": 6.49, "volume_Å3_per_atom": 9.28, "magnetic_order": "ferrimagnetic", "kind_of_order_is_decided_in_this_method": true, "net_moment_μB_per_formula_unit": 2.0, "dimensions_of_bonding": 3, "is_polar": false, "nearest_neighbours_Å": {"Cu–O": 1.84, "Ni–O": 1.93, "Ag–O": 2.58}, "neighbours": {"Ag": "12 O at 2.58 Å [AgO₁₂ icosahedron]", "Cu": "4 O at 1.84 Å [CuO₄ square, angles 86 to 94°]", "Ni": "6 O at 1.93 Å [NiO₆ octahedron]", "O": "1 Cu at 1.84 Å, 2 Ni at 1.93 Å and 1 Ag at 2.58 Å"}, "shortest_distances_of_other_pairs_Å": {"Ag–Ni": 3.11, "Cu–Ni": 3.11, "Ag–Cu": 3.59, "Cu–Cu": 3.59, "Ni–Ni": 3.59}, "lowest_mixture_of_other_formulas": [{"formula": "Ni7O8", "space_group": "Fm-3m", "share_of_atoms": 0.321, "formation_energy_eV_per_atom": -1.166, "structure_is_from": "our own calculations"}, {"formula": "CuO", "space_group": "C2/c", "share_of_atoms": 0.3, "formation_energy_eV_per_atom": -0.813, "structure_is_from": "the Materials Project"}, {"formula": "AgNiO2", "space_group": "P6_3/mmc", "share_of_atoms": 0.2, "formation_energy_eV_per_atom": -0.76, "structure_is_from": "the Materials Project"}, {"formula": "O2", "share_of_atoms": 0.179}], "energy_above_that_mixture_meV_per_atom": 134}, "structure": {"cell": {"a": 7.187}, "sites": [["Ag", "2a", 0, 0, 0], ["Cu", "6b", 0, 0.5, 0.5], ["Ni", "8c", 0.25, 0.25, 0.25], ["O", "24g", 0, 0.1752, 0.313]], "relaxed_in": "r²SCAN+U (U = 3 eV on Cu and 2.4 eV on Ni)", "before_relaxation": {"source": "a calculated one from the Open Quantum Materials Database", "space_group": "Im-3", "cell": {"a": 7.227}, "sites": [["Ag", "2a", 0, 0, 0], ["Cu", "6b", 0, 0.5, 0.5], ["Ni", "8c", 0.25, 0.25, 0.25], ["O", "24g", 0, 0.1714, 0.3145]]}}, "notes_on_the_results": {"notes": ["Through its 12 O, Ag shares faces with 8 Ni, and edges with 6 Cu. Through its 4 O, Cu shares edges with 2 Ag, and corners with 8 Ni. Through its 6 O, Ni shares faces with 2 Ag, and corners with 6 Cu and 6 Ni (Ni–O–Ni 137°).", "Occupations of the d shells' natural orbitals, out of 1 for each spin, with U = 3 eV on Cu and 2.4 eV on Ni: Cu, majority 0.99 × 2, 0.98 × 2, 0.70 and minority 0.99 × 3, 0.98, 0.58; Ni, majority 0.99 × 3, 0.83 × 2 and minority 1.00, 0.99 × 2, 0.26 × 2.", "The electrons with a U may settle in several states, and this is the lowest that a search found in this cell.", "The crystal comes out as a metal with its U, which suits insulators: a U favours moments, and an order of charges or orbitals that would open a gap can be missed."]}, "run_times": {"relaxation_and_ground_state": ["The learned potential PET-OMat, first guess at the structure, which DFT may not use (20 atoms): 12 s on 4 vCPUs (AMD EPYC).", "r²SCAN+U single point, 21 runs (20 atoms): from 14 s (3×3×3 k-mesh, spin-polarised, light settings) to 2.7 min (4×4×4 k-mesh, spin-polarised) on 4 vCPUs (Intel Xeon), summing to 14 min.", "r²SCAN+U single point, 10 runs (spin-polarised): from 7 s (20 atoms, 6×6×6 k-mesh, light settings) to 7.4 min (40 atoms, 108 k-points, light settings) on 16 vCPUs, summing to 14 min.", "r²SCAN+U search for the lowest filling of the orbitals, 3 runs (20 atoms, 3×3×3 k-mesh, spin-polarised, light settings): 17 to 29 s each on 4 vCPUs (Intel Xeon), summing to 74 s.", "r²SCAN+U relaxation, 2 runs (spin-polarised): 22 s (20 atoms, 6×6×6 k-mesh, 6 steps) and 7.3 min (40 atoms, 108 k-points, 10 steps) on 16 vCPUs (Intel Xeon).", "r²SCAN+U single point (20 atoms, 6×6×6 k-mesh, spin-polarised, light settings): 70 s on 4 vCPUs (Intel Xeon).", "r²SCAN+U single point, 6 runs (spin-polarised, light settings): from 30 s (20 atoms, 6×6×6 k-mesh) to 8.8 min (20 atoms, 5×5×5 k-mesh) on 16 vCPUs, summing to 20 min.", "r²SCAN+U single point (40 atoms, 108 k-points, spin-polarised, light settings): 15 min on 32 vCPUs (Intel Xeon).", "r²SCAN+U single point with band energies, 2 runs (20 atoms, 8×8×8 k-mesh, spin-polarised): 17 s (bands at 2 k-points) and 30 s (bands at 90 k-points) on 16 vCPUs (Intel Xeon).", "Together these used 21 vCPU-hours."]}}